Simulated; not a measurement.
{"series": "Responses to fields and strains: ZnO with 2 Na on cation sites and 2 X on cation sites, in a cell of 48 formula units, stress-free", "what_changes": "the element X", "about": "These values are gathered from the members' own records, and the series may have further members that aren't given here. A pair of members is compared in the methods that have both. The methods disagree on it if two put it in opposite orders, each by more than any stated margin, and it's otherwise too close to tell if one is within that margin. Signs are counted likewise. A percentage is null where the mean size is within the margin. Agreement between methods doesn't show that they're right.", "quantities": [{"quantity": "the wurtzite phase's static permittivity along c", "methods_and_checks": ["DFT, for one domain at 0 K, from structures that the learned potential PET-MAD proposed. Each functional has its own relaxations. Against measurements, the static permittivity of stress-free cells in r²SCAN+rVV10 had errors of +12 to +18% (2 values) in ZnO and its alloys."], "members": [{"member": "B", "r²SCAN+rVV10": 9.49, "r²SCAN": 9.63, "PBEsol": 10.66, "LDA": 9.95, "HSE06": 9.13}, {"member": "Al", "r²SCAN+rVV10": 9.32, "r²SCAN": 9.45, "PBEsol": 10.49, "LDA": 9.8, "HSE06": 8.95}, {"member": "Ga", "r²SCAN+rVV10": 9.44, "r²SCAN": 9.56, "PBEsol": 10.68, "LDA": 9.98, "HSE06": 9.02}, {"member": "In", "r²SCAN+rVV10": 9.8, "r²SCAN": 9.91, "PBEsol": 11.15, "LDA": 10.42, "HSE06": 9.27}, {"member": "Sc", "r²SCAN+rVV10": 9.68, "r²SCAN": 9.79, "PBEsol": 10.76, "LDA": 10.09, "HSE06": 9.28}, {"member": "Y", "r²SCAN+rVV10": 10.11, "r²SCAN": 10.25, "PBEsol": 11.24, "LDA": 10.54, "HSE06": 9.76}], "agreement": {"margin": 0.05, "all methods": {"on_each_member's_sign": {"agree": 6, "disagree": 0}, "on_each_pair's_order": {"agree": 13, "disagree": 0, "too_close_to_tell": 2}}, "r²SCAN against r²SCAN+rVV10": {"on_each_member's_sign": {"agree": 6, "disagree": 0}, "on_each_pair's_order": {"agree": 14, "disagree": 0, "too_close_to_tell": 1}, "mean_difference": 0.125, "mean_absolute_difference_as_percent_of_the_mean_size": 1.3, "mean_absolute_difference_in_changes_between_members_as_percent_of_their_mean_size": 4.8}, "PBEsol against r²SCAN+rVV10": {"on_each_member's_sign": {"agree": 6, "disagree": 0}, "on_each_pair's_order": {"agree": 14, "disagree": 0, "too_close_to_tell": 1}, "mean_difference": 1.19, "mean_absolute_difference_as_percent_of_the_mean_size": 12.3, "mean_absolute_difference_in_changes_between_members_as_percent_of_their_mean_size": 32.2}, "LDA against r²SCAN+rVV10": {"on_each_member's_sign": {"agree": 6, "disagree": 0}, "on_each_pair's_order": {"agree": 14, "disagree": 0, "too_close_to_tell": 1}, "mean_difference": 0.49, "mean_absolute_difference_as_percent_of_the_mean_size": 5.1, "mean_absolute_difference_in_changes_between_members_as_percent_of_their_mean_size": 26.8}, "HSE06 against r²SCAN+rVV10": {"on_each_member's_sign": {"agree": 6, "disagree": 0}, "on_each_pair's_order": {"agree": 13, "disagree": 0, "too_close_to_tell": 2}, "mean_difference": -0.405, "mean_absolute_difference_as_percent_of_the_mean_size": 4.2, "mean_absolute_difference_in_changes_between_members_as_percent_of_their_mean_size": 21.3}}}, {"quantity": "the wurtzite phase's e33, in C/m²", "methods_and_checks": ["DFT, for one domain at 0 K, from structures that the learned potential PET-MAD proposed. Each functional has its own relaxations. Against measurements, the constants e of stress-free cells in r²SCAN+rVV10 had errors of +9 to +43% (3 values) in ZnO and its alloys."], "members": [{"member": "B", "r²SCAN+rVV10": 1.26, "r²SCAN": 1.19, "PBEsol": 1.17, "LDA": 1.24, "HSE06": 1.09}, {"member": "Al", "r²SCAN+rVV10": 1.3, "r²SCAN": 1.23, "PBEsol": 1.21, "LDA": 1.29, "HSE06": 1.14}, {"member": "Ga", "r²SCAN+rVV10": 1.31, "r²SCAN": 1.24, "PBEsol": 1.22, "LDA": 1.29, "HSE06": 1.14}, {"member": "In", "r²SCAN+rVV10": 1.42, "r²SCAN": 1.35, "PBEsol": 1.32, "LDA": 1.4, "HSE06": 1.23}, {"member": "Sc", "r²SCAN+rVV10": 1.44, "r²SCAN": 1.36, "PBEsol": 1.32, "LDA": 1.4, "HSE06": 1.25}, {"member": "Y", "r²SCAN+rVV10": 1.56, "r²SCAN": 1.49, "PBEsol": 1.46, "LDA": 1.54, "HSE06": 1.39}], "agreement": {"margin": 0.015, "all methods": {"on_each_member's_sign": {"agree": 6, "disagree": 0}, "on_each_pair's_order": {"agree": 13, "disagree": 0, "too_close_to_tell": 2}}, "r²SCAN against r²SCAN+rVV10": {"on_each_member's_sign": {"agree": 6, "disagree": 0}, "on_each_pair's_order": {"agree": 13, "disagree": 0, "too_close_to_tell": 2}, "mean_difference": -0.0717, "mean_absolute_difference_as_percent_of_the_mean_size": 5.2, "mean_absolute_difference_in_changes_between_members_as_percent_of_their_mean_size": 2.5}, "PBEsol against r²SCAN+rVV10": {"on_each_member's_sign": {"agree": 6, "disagree": 0}, "on_each_pair's_order": {"agree": 13, "disagree": 0, "too_close_to_tell": 2}, "mean_difference": -0.0983, "mean_absolute_difference_as_percent_of_the_mean_size": 7.1, "mean_absolute_difference_in_changes_between_members_as_percent_of_their_mean_size": 9.4}, "LDA against r²SCAN+rVV10": {"on_each_member's_sign": {"agree": 6, "disagree": 0}, "on_each_pair's_order": {"agree": 13, "disagree": 0, "too_close_to_tell": 2}, "mean_difference": -0.0217, "mean_absolute_difference_as_percent_of_the_mean_size": 1.6, "mean_absolute_difference_in_changes_between_members_as_percent_of_their_mean_size": 7.4}, "HSE06 against r²SCAN+rVV10": {"on_each_member's_sign": {"agree": 6, "disagree": 0}, "on_each_pair's_order": {"agree": 14, "disagree": 0, "too_close_to_tell": 1}, "mean_difference": -0.175, "mean_absolute_difference_as_percent_of_the_mean_size": 12.7, "mean_absolute_difference_in_changes_between_members_as_percent_of_their_mean_size": 10.3}}}, {"quantity": "the wurtzite phase's d33 with its plane clamped, in pm/V", "methods_and_checks": ["DFT, for one domain at 0 K, from structures that the learned potential PET-MAD proposed. Each functional has its own relaxations. Against measurements, the constants d of stress-free cells in r²SCAN+rVV10 had errors of +71 to +122% (2 values) in ZnO and its alloys."], "members": [{"member": "B", "r²SCAN+rVV10": 5.69, "r²SCAN": 5.44, "PBEsol": 5.48, "LDA": 5.27, "HSE06": 5.05}, {"member": "Al", "r²SCAN+rVV10": 6.1, "r²SCAN": 5.83, "PBEsol": 5.89, "LDA": 5.68, "HSE06": 5.42}, {"member": "Ga", "r²SCAN+rVV10": 6.2, "r²SCAN": 5.93, "PBEsol": 5.97, "LDA": 5.75, "HSE06": 5.5}, {"member": "In", "r²SCAN+rVV10": 7.16, "r²SCAN": 6.83, "PBEsol": 6.8, "LDA": 6.55, "HSE06": 6.24}, {"member": "Sc", "r²SCAN+rVV10": 7.41, "r²SCAN": 7.03, "PBEsol": 6.89, "LDA": 6.7, "HSE06": 6.42}, {"member": "Y", "r²SCAN+rVV10": 8.38, "r²SCAN": 8.05, "PBEsol": 8.06, "LDA": 7.77, "HSE06": 7.52}], "agreement": {"margin": 0.05, "all methods": {"on_each_member's_sign": {"agree": 6, "disagree": 0}, "on_each_pair's_order": {"agree": 15, "disagree": 0}}, "r²SCAN against r²SCAN+rVV10": {"on_each_member's_sign": {"agree": 6, "disagree": 0}, "on_each_pair's_order": {"agree": 15, "disagree": 0}, "mean_difference": -0.305, "mean_absolute_difference_as_percent_of_the_mean_size": 4.5, "mean_absolute_difference_in_changes_between_members_as_percent_of_their_mean_size": 4.9}, "PBEsol against r²SCAN+rVV10": {"on_each_member's_sign": {"agree": 6, "disagree": 0}, "on_each_pair's_order": {"agree": 15, "disagree": 0}, "mean_difference": -0.308, "mean_absolute_difference_as_percent_of_the_mean_size": 4.5, "mean_absolute_difference_in_changes_between_members_as_percent_of_their_mean_size": 11.4}, "LDA against r²SCAN+rVV10": {"on_each_member's_sign": {"agree": 6, "disagree": 0}, "on_each_pair's_order": {"agree": 15, "disagree": 0}, "mean_difference": -0.537, "mean_absolute_difference_as_percent_of_the_mean_size": 7.9, "mean_absolute_difference_in_changes_between_members_as_percent_of_their_mean_size": 11.9}, "HSE06 against r²SCAN+rVV10": {"on_each_member's_sign": {"agree": 6, "disagree": 0}, "on_each_pair's_order": {"agree": 15, "disagree": 0}, "mean_difference": -0.798, "mean_absolute_difference_as_percent_of_the_mean_size": 11.7, "mean_absolute_difference_in_changes_between_members_as_percent_of_their_mean_size": 14.3}}}, {"quantity": "the wurtzite phase's thickness coupling kt², in %", "methods_and_checks": ["DFT, for one domain at 0 K, from structures that the learned potential PET-MAD proposed. Each functional has its own relaxations. This quantity wasn't checked against measurements in ZnO."], "members": [{"member": "B", "r²SCAN+rVV10": 7.8, "r²SCAN": 7.1, "PBEsol": 6.4, "LDA": 6.9, "HSE06": 6.4}, {"member": "Al", "r²SCAN+rVV10": 8.7, "r²SCAN": 7.9, "PBEsol": 7.1, "LDA": 7.8, "HSE06": 7.2}, {"member": "Ga", "r²SCAN+rVV10": 8.8, "r²SCAN": 8.0, "PBEsol": 7.1, "LDA": 7.8, "HSE06": 7.3}, {"member": "In", "r²SCAN+rVV10": 10.5, "r²SCAN": 9.5, "PBEsol": 8.3, "LDA": 9.0, "HSE06": 8.6}, {"member": "Sc", "r²SCAN+rVV10": 11.0, "r²SCAN": 9.9, "PBEsol": 8.7, "LDA": 9.5, "HSE06": 8.9}, {"member": "Y", "r²SCAN+rVV10": 12.7, "r²SCAN": 11.7, "PBEsol": 10.6, "LDA": 11.4, "HSE06": 10.8}], "agreement": {"margin": 0.15, "all methods": {"on_each_member's_sign": {"agree": 6, "disagree": 0}, "on_each_pair's_order": {"agree": 14, "disagree": 0, "too_close_to_tell": 1}}, "r²SCAN against r²SCAN+rVV10": {"on_each_member's_sign": {"agree": 6, "disagree": 0}, "on_each_pair's_order": {"agree": 14, "disagree": 0, "too_close_to_tell": 1}, "mean_difference": -0.9, "mean_absolute_difference_as_percent_of_the_mean_size": 9.1, "mean_absolute_difference_in_changes_between_members_as_percent_of_their_mean_size": 8.5}, "PBEsol against r²SCAN+rVV10": {"on_each_member's_sign": {"agree": 6, "disagree": 0}, "on_each_pair's_order": {"agree": 14, "disagree": 0, "too_close_to_tell": 1}, "mean_difference": -1.88, "mean_absolute_difference_as_percent_of_the_mean_size": 19.0, "mean_absolute_difference_in_changes_between_members_as_percent_of_their_mean_size": 20.2}, "LDA against r²SCAN+rVV10": {"on_each_member's_sign": {"agree": 6, "disagree": 0}, "on_each_pair's_order": {"agree": 14, "disagree": 0, "too_close_to_tell": 1}, "mean_difference": -1.18, "mean_absolute_difference_as_percent_of_the_mean_size": 11.9, "mean_absolute_difference_in_changes_between_members_as_percent_of_their_mean_size": 15.4}, "HSE06 against r²SCAN+rVV10": {"on_each_member's_sign": {"agree": 6, "disagree": 0}, "on_each_pair's_order": {"agree": 14, "disagree": 0, "too_close_to_tell": 1}, "mean_difference": -1.72, "mean_absolute_difference_as_percent_of_the_mean_size": 17.3, "mean_absolute_difference_in_changes_between_members_as_percent_of_their_mean_size": 15.4}}}, {"quantity": "the wurtzite phase's C33, in GPa", "methods_and_checks": ["DFT, for one domain at 0 K, from structures that the learned potential PET-MAD proposed. Each functional has its own relaxations. Against measurements, the stiffness of stress-free cells in r²SCAN+rVV10 had errors of −19 to +14% (5 values) in ZnO and its alloys."], "members": [{"member": "B", "r²SCAN+rVV10": 221.0, "r²SCAN": 219.0, "PBEsol": 214.0, "LDA": 235.0, "HSE06": 216.0}, {"member": "Al", "r²SCAN+rVV10": 213.0, "r²SCAN": 211.0, "PBEsol": 206.0, "LDA": 227.0, "HSE06": 209.0}, {"member": "Ga", "r²SCAN+rVV10": 211.0, "r²SCAN": 209.0, "PBEsol": 204.0, "LDA": 225.0, "HSE06": 207.0}, {"member": "In", "r²SCAN+rVV10": 199.0, "r²SCAN": 198.0, "PBEsol": 194.0, "LDA": 214.0, "HSE06": 198.0}, {"member": "Sc", "r²SCAN+rVV10": 194.0, "r²SCAN": 193.0, "PBEsol": 191.0, "LDA": 209.0, "HSE06": 194.0}, {"member": "Y", "r²SCAN+rVV10": 186.0, "r²SCAN": 185.0, "PBEsol": 181.0, "LDA": 199.0, "HSE06": 184.0}], "agreement": {"margin": 1.5, "all methods": {"on_each_member's_sign": {"agree": 6, "disagree": 0}, "on_each_pair's_order": {"agree": 15, "disagree": 0}}, "r²SCAN against r²SCAN+rVV10": {"on_each_member's_sign": {"agree": 6, "disagree": 0}, "on_each_pair's_order": {"agree": 15, "disagree": 0}, "mean_difference": -1.5, "mean_absolute_difference_as_percent_of_the_mean_size": 0.7, "mean_absolute_difference_in_changes_between_members_as_percent_of_their_mean_size": 3.7}, "PBEsol against r²SCAN+rVV10": {"on_each_member's_sign": {"agree": 6, "disagree": 0}, "on_each_pair's_order": {"agree": 15, "disagree": 0}, "mean_difference": -5.67, "mean_absolute_difference_as_percent_of_the_mean_size": 2.8, "mean_absolute_difference_in_changes_between_members_as_percent_of_their_mean_size": 11.5}, "LDA against r²SCAN+rVV10": {"on_each_member's_sign": {"agree": 6, "disagree": 0}, "on_each_pair's_order": {"agree": 15, "disagree": 0}, "mean_difference": 14.2, "mean_absolute_difference_as_percent_of_the_mean_size": 6.9, "mean_absolute_difference_in_changes_between_members_as_percent_of_their_mean_size": 5.3}, "HSE06 against r²SCAN+rVV10": {"on_each_member's_sign": {"agree": 6, "disagree": 0}, "on_each_pair's_order": {"agree": 15, "disagree": 0}, "mean_difference": -2.67, "mean_absolute_difference_as_percent_of_the_mean_size": 1.3, "mean_absolute_difference_in_changes_between_members_as_percent_of_their_mean_size": 14.8}}}]}